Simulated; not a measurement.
{"formula": "Zn2InGa6", "space_group": "P4/mmm", "property": "relaxed structure and formation energy", "method": {"name": "r²SCAN", "program": "dft", "known_error": "On alloys and other crystals with few anions or none in our tests, it missed measured formation enthalpies by 0.05 eV per atom and volumes by 1.5% on average. Its competing phases and elements may have used any of our builds. Put on one zero, their energies agreed within 0.13 meV per atom in nine of ten, but about one magnetic run in fifty ended in another state."}, "notes": ["A learned potential took the relaxation's first steps, and DFT finished it. No distortion of lower symmetry was looked for, except any that an order of spins or orbitals brings, so the crystal may be unstable against one.", "The hull is built from a list of measured and predicted phases of these elements, in the same method. Most of those were relaxed by a learned potential and then loosely by DFT, which in a few left the potential's cell as it was.", "The states at the Fermi level are averaged over about 0.1 eV.", "A label such as Ga1 counts that element's sites, in the structure's order.", "The formation energy is relative to hcp Zn, tetragonal In and α-Ga.", "Our list of phases has no other structure of this formula, so none was compared."], "values": {"formation_energy_eV_per_atom": 0.115, "energy_above_hull_meV_per_atom": 117, "cohesive_energy_eV_per_atom": 2.37, "band_gap_eV": 0.0, "states_at_fermi_level_per_eV_per_atom": 0.37, "unenhanced_sommerfeld_coefficient_mJ_per_K2_per_mol_of_atoms": 0.87, "density_g_per_cm3": 6.68, "volume_Å3_per_atom": 18.35, "magnetic_order": "none", "dimensions_of_bonding": 3, "is_polar": false, "nearest_neighbours_Å": {"Zn–Zn": 2.48, "Zn–Ga": 2.68, "Ga–Ga": 2.77, "Zn–In": 3.04}, "neighbours": {"Zn": "1 Zn at 2.48 Å, 4 Ga at 2.68 Å and 4 In at 3.04 Å", "In": "8 Zn at 3.04 Å", "Ga1": "12 Ga (4 at 2.77 and 8 at 3.02 Å) [cuboctahedron]", "Ga2": "12 Ga (4 at 2.77 and 8 at 3.02 Å) [cuboctahedron]", "Ga3": "2 Zn at 2.68 Å and 8 Ga (4 at 2.77 and 4 at 3.02 Å)"}, "shortest_distances_of_other_pairs_Å": {"In–Ga": 3.64, "In–In": 3.92}, "lowest_mixture_of_other_formulas": [{"formula": "Ga", "share_of_atoms": 0.667}, {"formula": "ZnIn2", "space_group": "Fm-3m", "share_of_atoms": 0.167, "formation_energy_eV_per_atom": -0.011, "structure_is_from": "Alexandria"}, {"formula": "Zn", "share_of_atoms": 0.167}], "energy_above_that_mixture_meV_per_atom": 117}, "structure": {"cell": {"a": 3.923, "c": 10.726}, "sites": [["Zn", "2g", 0, 0, 0.1154], ["In", "1c", 0.5, 0.5, 0], ["Ga", "1b", 0, 0, 0.5], ["Ga", "1d", 0.5, 0.5, 0.5], ["Ga", "4i", 0, 0.5, 0.286]], "relaxed_in": "r²SCAN", "before_relaxation": {"source": "a calculated one from the Alexandria database", "space_group": "P4/mmm", "cell": {"a": 4.127, "c": 10.181}, "sites": [["Zn", "2g", 0, 0, 0.1214], ["In", "1c", 0.5, 0.5, 0], ["Ga", "1b", 0, 0, 0.5], ["Ga", "1d", 0.5, 0.5, 0.5], ["Ga", "4i", 0, 0.5, 0.29]]}}, "notes_on_the_results": {"notes": ["No moments survive from a start with parallel spins."]}, "run_times": {"relaxation_and_ground_state": ["The learned potential PET-MAD, first guess at the structure, which DFT may not use (9 atoms): 11 s on 4 vCPUs (Intel Xeon).", "r²SCAN single point, 3 runs (9 atoms): from 5 s (196 k-points, light settings) to 16 s (64 k-points, spin-polarised) on 4 vCPUs, summing to 30 s.", "r²SCAN relaxation (9 atoms, 256 k-points, 5 steps): 14 s on 4 vCPUs (AMD EPYC).", "r²SCAN relaxation (9 atoms, 576 k-points, 12 steps): 18 s on 16 vCPUs (AMD EPYC).", "r²SCAN single point with band energies (9 atoms, 256 k-points, bands at 146 k-points): 5 s on 16 vCPUs (AMD EPYC).", "Together these used 9.8 vCPU-minutes."]}}